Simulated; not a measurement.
{"formula": "TlSrO2Cl", "space_group": "P2_1/m", "property": "spin–orbit splittings at the band edges", "method": {"name": "r²SCAN with spin–orbit coupling", "program": "dft", "known_error": "In our tests on 11 semiconductors with no atom heavier than tellurium, r²SCAN's split-off energies were typically 5% under the measured ones (in Carrier and Wei, arXiv:cond-mat/0403409), while its gaps are usually too narrow, and its spin splittings have had only one test against measurement (Sakano et al., arXiv:1205.3005)."}, "notes": ["The bands, and so the gap, were made self-consistent with spin–orbit coupling, with no atom moved.", "The crystal has an inversion, which with time reversal keeps every level twofold, so no band's spins are split.", "Coordinates of k are in the reciprocal axes of the conventional cell.", "The remaining notes are on the crystal's structure and ground state.", "The gap in r²SCAN is typically 20 to 30% too narrow, by our tests."], "caution": "The crystal's structure or ground state is in some doubt; see the notes after the results.", "structure": {"cell": {"a": 6.684, "b": 4.311, "c": 8.238, "beta": 95.95}, "sites": [["Tl", "2e", 0.059, 0.25, 0.1475], ["Sr", "2e", 0.2202, 0.25, 0.6154], ["Cl", "2e", 0.4568, 0.25, 0.3068], ["O", "2e", 0.0949, 0.25, 0.9029], ["O", "2e", 0.9695, 0.25, 0.3743]], "relaxed_in": "r²SCAN", "starting_structure": "a calculated one from the Alexandria database"}, "values": {"r²SCAN_gap_without_the_coupling_eV": 2.46, "r²SCAN_gap_with_the_coupling_eV": 2.47, "valence_top_at": "near k = (0.5, 0.42, 0)", "conduction_bottom_at": "Γ", "valence_spin_splitting_meV": 0, "valence_spin_splitting_coefficient_α_eV_Å": 0, "conduction_spin_splitting_meV": 0, "conduction_spin_splitting_coefficient_α_eV_Å": 0}, "ground_state": {"method": "r²SCAN", "program": "dft", "energy_above_hull_meV_per_atom": 61, "magnetic_order": "none"}, "notes_on_the_results": {"notes": ["Without the coupling, neither edge is a threefold level that lies clear of the other bands, so no split-off energy is given.", "The remaining notes are on the crystal's structure and ground state.", "Another structure of this formula, one from our own calculations in space group C2/m, lies 50 meV per atom below the crystal."]}, "run_times": {"this_property": ["r²SCAN+SOC single point with band energies (10 atoms, 48 k-points, with a search for the band edges over many further k-points): 4 s on 16 vCPUs (AMD EPYC)."]}}